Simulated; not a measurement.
{"series": "Responses to fields and strains: ZrO2 with 3 X on cation sites and 3 V on cation sites, in a cell of 32 formula units, stress-free", "what_changes": "the element X", "about": "These values are gathered from the members' own records, and the series may have further members that aren't given here. A pair of members is compared in the methods that have both. The methods disagree on it if two put it in opposite orders, each by more than any stated margin, and it's otherwise too close to tell if one is within that margin. Signs are counted likewise. A percentage is null where the mean size is within the margin. Agreement between methods doesn't show that they're right.", "quantities": [{"quantity": "the polar phase's mean static permittivity", "methods_and_checks": ["DFT, for one domain at 0 K, from structures that the learned potential PET-MAD proposed. Each functional has its own relaxations. Against measurements, the static permittivity of stress-free cells in r²SCAN+rVV10 had errors of −31 to +145% (8 values) in HfO2 and its alloys and −11 to +27% (6 values) in ZrO2 and its alloys."], "members": [{"member": "Al", "note": "In r²SCAN+rVV10 and r²SCAN the polar cell lies 27 to 35% of the way from the pure phase to the tetragonal phase, so its piezoelectric constants can be far from an undistorted one's. The polar phase's ions don't respond linearly to fields of ±1 MV/cm in r²SCAN+rVV10, so its linear values may hold only for much smaller ones.", "r²SCAN+rVV10": 39.6, "r²SCAN": 36.3, "PBEsol": 34.2}, {"member": "Ga", "note": "In r²SCAN+rVV10 and r²SCAN the polar cell lies 27 to 31% of the way from the pure phase to the tetragonal phase, so its piezoelectric constants can be far from an undistorted one's.", "r²SCAN+rVV10": 35.8, "r²SCAN": 40.7, "PBEsol": 35.3}, {"member": "Sc", "note": "Its own record lists a doubt. The polar phase's ions don't respond linearly to fields of ±1 MV/cm in r²SCAN+rVV10, so its linear values may hold only for much smaller ones.", "r²SCAN+rVV10": 33.3, "r²SCAN": 32.4, "PBEsol": 32.8, "LDA": 32.8, "HSE06": 30.8}, {"member": "Y", "note": "In r²SCAN+rVV10, r²SCAN, PBEsol and HSE06 the polar cell lies 25 to 35% of the way from the pure phase to the tetragonal phase, so its piezoelectric constants can be far from an undistorted one's. In PBEsol the polar cell would deform if it were wholly free, so its permittivity is only that of a held cell.", "r²SCAN+rVV10": 38.8, "r²SCAN": 36.6, "LDA": 33.8, "HSE06": 34.0}, {"member": "La", "note": "In r²SCAN+rVV10, r²SCAN and PBEsol the polar cell lies 26 to 34% of the way from the pure phase to the tetragonal phase, so its piezoelectric constants can be far from an undistorted one's.", "r²SCAN+rVV10": 33.5, "r²SCAN": 36.0, "LDA": 30.9}]}, {"quantity": "the polar phase's e33, in C/m²", "methods_and_checks": ["DFT, for one domain at 0 K, from structures that the learned potential PET-MAD proposed. Each functional has its own relaxations. Signs are for an axis along the polarisation, as counted from the fluorite structure. This quantity wasn't checked against measurements in HfO2 or ZrO2."], "members": [{"member": "Al", "note": "In r²SCAN+rVV10 and r²SCAN the polar cell lies 27 to 35% of the way from the pure phase to the tetragonal phase, so its piezoelectric constants can be far from an undistorted one's. The polar phase's ions don't respond linearly to fields of ±1 MV/cm in r²SCAN+rVV10, so its linear values may hold only for much smaller ones.", "r²SCAN+rVV10": -1.01, "r²SCAN": -2.49, "PBEsol": -0.21}, {"member": "Ga", "note": "In r²SCAN+rVV10 and r²SCAN the polar cell lies 27 to 31% of the way from the pure phase to the tetragonal phase, so its piezoelectric constants can be far from an undistorted one's.", "r²SCAN+rVV10": -1.07, "r²SCAN": -1.24, "PBEsol": -0.97}, {"member": "Sc", "note": "Its own record lists a doubt. The polar phase's ions don't respond linearly to fields of ±1 MV/cm in r²SCAN+rVV10, so its linear values may hold only for much smaller ones.", "r²SCAN+rVV10": -0.89, "r²SCAN": -0.63, "PBEsol": -1.02, "LDA": -3.17, "HSE06": -0.57}, {"member": "Y", "note": "In r²SCAN+rVV10, r²SCAN, PBEsol and HSE06 the polar cell lies 25 to 35% of the way from the pure phase to the tetragonal phase, so its piezoelectric constants can be far from an undistorted one's. In PBEsol the polar cell would deform if it were wholly free.", "r²SCAN+rVV10": -1.97, "r²SCAN": -1.39, "LDA": -1.02, "HSE06": -1.18}, {"member": "La", "note": "In r²SCAN+rVV10, r²SCAN and PBEsol the polar cell lies 26 to 34% of the way from the pure phase to the tetragonal phase, so its piezoelectric constants can be far from an undistorted one's.", "r²SCAN+rVV10": -1.69, "r²SCAN": -1.89, "PBEsol": -1.57, "LDA": -1.61}], "agreement": {"margin": 0.015, "all methods": {"on_each_member's_sign": {"agree": 5, "disagree": 0}, "on_each_pair's_order": {"agree": 2, "disagree": 8}}, "r²SCAN against r²SCAN+rVV10": {"on_each_member's_sign": {"agree": 5, "disagree": 0}, "on_each_pair's_order": {"agree": 6, "disagree": 4}, "mean_difference": -0.202, "mean_absolute_difference_as_percent_of_the_mean_size": 40.6, "mean_absolute_difference_in_changes_between_members_as_percent_of_their_mean_size": 161.3}, "PBEsol against r²SCAN+rVV10": {"on_each_member's_sign": {"agree": 4, "disagree": 0}, "on_each_pair's_order": {"agree": 4, "disagree": 2}, "mean_difference": 0.223, "mean_absolute_difference_as_percent_of_the_mean_size": 24.7, "mean_absolute_difference_in_changes_between_members_as_percent_of_their_mean_size": 114.2}, "LDA against r²SCAN+rVV10": {"on_each_member's_sign": {"agree": 3, "disagree": 0}, "on_each_pair's_order": {"agree": 0, "disagree": 3}, "mean_difference": -0.417, "mean_absolute_difference_as_percent_of_the_mean_size": 72.7, "mean_absolute_difference_in_changes_between_members_as_percent_of_their_mean_size": 299.1}, "HSE06 against r²SCAN+rVV10": {"on_each_member's_sign": {"agree": 2, "disagree": 0}, "on_each_pair's_order": {"agree": 1, "disagree": 0}, "mean_difference": 0.555, "mean_absolute_difference_as_percent_of_the_mean_size": 38.8, "mean_absolute_difference_in_changes_between_members_as_percent_of_their_mean_size": 43.5}}}, {"quantity": "the polar phase's d33 with its plane clamped, in pm/V", "methods_and_checks": ["DFT, for one domain at 0 K, from structures that the learned potential PET-MAD proposed. Each functional has its own relaxations. Signs are for an axis along the polarisation, as counted from the fluorite structure. This quantity wasn't checked against measurements in HfO2 or ZrO2."], "members": [{"member": "Al", "note": "In r²SCAN+rVV10 and r²SCAN the polar cell lies 27 to 35% of the way from the pure phase to the tetragonal phase, so its piezoelectric constants can be far from an undistorted one's. The polar phase's softest strain has a modulus of 33 GPa in r²SCAN+rVV10, 8 GPa in r²SCAN and 42 GPa in PBEsol, so the constants d that involve it are uncertain. The polar phase's ions don't respond linearly to fields of ±1 MV/cm in r²SCAN+rVV10, so its linear values may hold only for much smaller ones.", "r²SCAN+rVV10": -2.38, "r²SCAN": -11.95, "PBEsol": -0.43}, {"member": "Ga", "note": "In r²SCAN+rVV10 and r²SCAN the polar cell lies 27 to 31% of the way from the pure phase to the tetragonal phase, so its piezoelectric constants can be far from an undistorted one's.", "r²SCAN+rVV10": -2.87, "r²SCAN": -3.49, "PBEsol": -2.74}, {"member": "Sc", "note": "Its own record lists a doubt. The polar phase's ions don't respond linearly to fields of ±1 MV/cm in r²SCAN+rVV10, so its linear values may hold only for much smaller ones.", "r²SCAN+rVV10": -2.55, "r²SCAN": -2.02, "PBEsol": -3.13, "LDA": -12.63, "HSE06": -1.78}, {"member": "Y", "note": "In r²SCAN+rVV10, r²SCAN, PBEsol and HSE06 the polar cell lies 25 to 35% of the way from the pure phase to the tetragonal phase, so its piezoelectric constants can be far from an undistorted one's. In PBEsol the polar cell would deform if it were wholly free. The polar phase's softest strain has a modulus of 2 GPa in r²SCAN+rVV10, 8 GPa in r²SCAN, 48 GPa in LDA and 9 GPa in HSE06, so the constants d that involve it are uncertain.", "r²SCAN+rVV10": -26.22, "r²SCAN": -14.53, "LDA": -2.83, "HSE06": -8.75}, {"member": "La", "note": "In r²SCAN+rVV10, r²SCAN and PBEsol the polar cell lies 26 to 34% of the way from the pure phase to the tetragonal phase, so its piezoelectric constants can be far from an undistorted one's. The polar phase's softest strain has a modulus of 30 GPa in r²SCAN+rVV10, 16 GPa in r²SCAN, 30 GPa in PBEsol and 46 GPa in LDA, so the constants d that involve it are uncertain.", "r²SCAN+rVV10": -6.93, "r²SCAN": -11.22, "PBEsol": -6.3, "LDA": -5.3}], "agreement": {"margin": 0.05, "all methods": {"on_each_member's_sign": {"agree": 5, "disagree": 0}, "on_each_pair's_order": {"agree": 3, "disagree": 7}}, "r²SCAN against r²SCAN+rVV10": {"on_each_member's_sign": {"agree": 5, "disagree": 0}, "on_each_pair's_order": {"agree": 7, "disagree": 3}, "mean_difference": -0.452, "mean_absolute_difference_as_percent_of_the_mean_size": 65.2, "mean_absolute_difference_in_changes_between_members_as_percent_of_their_mean_size": 90.9}, "PBEsol against r²SCAN+rVV10": {"on_each_member's_sign": {"agree": 4, "disagree": 0}, "on_each_pair's_order": {"agree": 5, "disagree": 1}, "mean_difference": 0.532, "mean_absolute_difference_as_percent_of_the_mean_size": 22.3, "mean_absolute_difference_in_changes_between_members_as_percent_of_their_mean_size": 57.9}, "LDA against r²SCAN+rVV10": {"on_each_member's_sign": {"agree": 3, "disagree": 0}, "on_each_pair's_order": {"agree": 0, "disagree": 3}, "mean_difference": 4.98, "mean_absolute_difference_as_percent_of_the_mean_size": 98.3, "mean_absolute_difference_in_changes_between_members_as_percent_of_their_mean_size": 141.4}, "HSE06 against r²SCAN+rVV10": {"on_each_member's_sign": {"agree": 2, "disagree": 0}, "on_each_pair's_order": {"agree": 1, "disagree": 0}, "mean_difference": 9.12, "mean_absolute_difference_as_percent_of_the_mean_size": 63.4, "mean_absolute_difference_in_changes_between_members_as_percent_of_their_mean_size": 70.6}}}, {"quantity": "the tetragonal phase's mean static permittivity", "methods_and_checks": ["DFT, for one domain at 0 K, from structures that the learned potential PET-MAD proposed. Each functional has its own relaxations. Against measurements, the static permittivity of stress-free cells in r²SCAN+rVV10 had errors of −31 to +145% (8 values) in HfO2 and its alloys and −11 to +27% (6 values) in ZrO2 and its alloys."], "members": [{"member": "Al", "note": "In every method the tetragonal cell has distorted with the cell's own period, and only 31 to 58% of the Hf and Zr that could have eight bonds keep them. That can halve its permittivity. In r²SCAN+rVV10 the tetragonal cell would deform if it were wholly free, so its permittivity is only that of a held cell. The other methods weren't tested for that. The tetragonal phase's ions don't respond linearly to fields of ±1 MV/cm in r²SCAN+rVV10, so its linear values may hold only for much smaller ones.", "PBEsol": 39.1, "HSE06": 32.2}, {"member": "Ga", "note": "In every method the tetragonal cell has distorted with the cell's own period, and only 23 to 62% of the Hf and Zr that could have eight bonds keep them. That can halve its permittivity.", "r²SCAN+rVV10": 33.9, "r²SCAN": 31.3, "PBEsol": 34.6, "LDA": 50.9, "HSE06": 28.7}, {"member": "Sc", "note": "In HSE06 the tetragonal cell has distorted with the cell's own period, and only 77% of the Hf and Zr that could have eight bonds keep them. That can halve its permittivity. The other methods are in a less distorted form. In r²SCAN+rVV10 the tetragonal cell would deform if it were wholly free, so its permittivity is only that of a held cell. The other methods weren't tested for that.", "PBEsol": 51.8, "LDA": 38.9, "HSE06": 40.6}, {"member": "Y", "r²SCAN+rVV10": 36.5, "r²SCAN": 38.7, "PBEsol": 39.1, "LDA": 35.0, "HSE06": 37.3}, {"member": "La", "note": "In every method the tetragonal cell has distorted with the cell's own period, and only 58 to 73% of the Hf and Zr that could have eight bonds keep them. That can halve its permittivity.", "r²SCAN+rVV10": 34.8, "r²SCAN": 36.0, "PBEsol": 36.7, "LDA": 33.6, "HSE06": 34.8}]}, {"quantity": "the monoclinic phase's mean static permittivity", "methods_and_checks": ["DFT, for one domain at 0 K, from structures that the learned potential PET-MAD proposed. Each functional has its own relaxations. Against measurements, the static permittivity of stress-free cells in r²SCAN+rVV10 had errors of −31 to +145% (8 values) in HfO2 and its alloys and −11 to +27% (6 values) in ZrO2 and its alloys."], "members": [{"member": "Al", "r²SCAN+rVV10": 21.4, "r²SCAN": 21.6, "PBEsol": 22.2, "LDA": 21.5, "HSE06": 21.0}, {"member": "Ga", "r²SCAN+rVV10": 22.2, "r²SCAN": 22.4, "PBEsol": 23.2, "LDA": 22.3, "HSE06": 21.8}, {"member": "Sc", "r²SCAN+rVV10": 22.8, "r²SCAN": 22.9, "PBEsol": 24.0, "LDA": 23.5, "HSE06": 22.1}, {"member": "Y", "r²SCAN+rVV10": 22.8, "r²SCAN": 23.0, "PBEsol": 23.8, "LDA": 23.1, "HSE06": 22.2}, {"member": "La", "r²SCAN+rVV10": 25.5, "r²SCAN": 25.2, "PBEsol": 25.6, "LDA": 25.4, "HSE06": 23.9}], "agreement": {"margin": 0.2, "all methods": {"on_each_member's_sign": {"agree": 5, "disagree": 0}, "on_each_pair's_order": {"agree": 9, "disagree": 0, "too_close_to_tell": 1}}, "r²SCAN against r²SCAN+rVV10": {"on_each_member's_sign": {"agree": 5, "disagree": 0}, "on_each_pair's_order": {"agree": 9, "disagree": 0, "too_close_to_tell": 1}, "mean_difference": 0.08, "mean_absolute_difference_as_percent_of_the_mean_size": 0.9, "mean_absolute_difference_in_changes_between_members_as_percent_of_their_mean_size": 12.5}, "PBEsol against r²SCAN+rVV10": {"on_each_member's_sign": {"agree": 5, "disagree": 0}, "on_each_pair's_order": {"agree": 9, "disagree": 0, "too_close_to_tell": 1}, "mean_difference": 0.82, "mean_absolute_difference_as_percent_of_the_mean_size": 3.6, "mean_absolute_difference_in_changes_between_members_as_percent_of_their_mean_size": 27.3}, "LDA against r²SCAN+rVV10": {"on_each_member's_sign": {"agree": 5, "disagree": 0}, "on_each_pair's_order": {"agree": 9, "disagree": 0, "too_close_to_tell": 1}, "mean_difference": 0.22, "mean_absolute_difference_as_percent_of_the_mean_size": 1.1, "mean_absolute_difference_in_changes_between_members_as_percent_of_their_mean_size": 20.5}, "HSE06 against r²SCAN+rVV10": {"on_each_member's_sign": {"agree": 5, "disagree": 0}, "on_each_pair's_order": {"agree": 9, "disagree": 0, "too_close_to_tell": 1}, "mean_difference": -0.74, "mean_absolute_difference_as_percent_of_the_mean_size": 3.2, "mean_absolute_difference_in_changes_between_members_as_percent_of_their_mean_size": 30.7}}}]}